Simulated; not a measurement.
{"formula": "CaSb10O10S6", "space_group": "C2/c", "property": "point defect", "of": {"defect": "Sn on Sb's site", "site": ["Sb", "8f", 0.2261, 0.4095, 0.1324]}, "method": {"name": "r²SCAN supercell at one k-point, searched from several starting structures in PBEsol, relaxed in VASP, given its energies by single points in our DFT code, corrected for its size, and set against HSE06's band edges", "program": "VASP 6.6.1 for the supercells' structures, with our DFT code for their energies, our DFT code for the band edges and the permittivity, and pydefect 0.10.1 for the correction", "known_error": "Twenty donors' levels were 0.15 eV from measured ones on average, but the seven deeper than 0.1 eV were 0.4 off and the worst 1.4; formation energies were 0.5 eV off for Schottky and Frenkel pairs, nearly all in halides, and a like calculation of neutral oxygen vacancies was 0.8 eV off. All those tests but the oxygen vacancies' had VASP's energies for the supercells, and not our DFT code's. The cells weren't relaxed again in our DFT code, which would usually change the energies only slightly."}, "notes": ["The remaining notes are on the crystal's structure and ground state.", "The gap in r²SCAN is typically 20 to 30% too narrow, by our tests."], "caution": "Some of these results are doubtful; see the notes after them.", "values": {"host_band_gap_eV": 2.5, "stable_charges": [1, -1], "further_charges_may_be_stable": true, "transition_levels": [{"charges": "+1/-1", "above_valence_band_eV": 0.84, "below_conduction_band_eV": 1.66}], "formation_energy_with_fermi_level_at_valence_band_top_eV": {"+1": 0.18, "-1": 1.87}, "formation_energy_with_fermi_level_in_mid_gap_eV": 0.61, "growth_for_these_energies": {"favours_the_defect": "most", "chemical_potentials_from_elements_at_0_K_eV": {"Sn": -0.79, "Sb": 0.0}, "in_equilibrium_with": ["elemental Sb", "solid Ca₂Sb₂O₇ from the Materials Project", "solid SnO₂ from the Materials Project", "solid Sb₂S₃ from the Materials Project"]}}, "structure": {"cell": {"a": 25.599, "b": 5.721, "c": 17.142, "beta": 117.58}, "sites": [["Ca", "4e", 0, 0.0513, 0.25], ["Sb", "8f", 0.0484, 0.4932, 0.9096], ["Sb", "8f", 0.0601, 0.056, 0.0836], ["Sb", "8f", 0.097, 0.3885, 0.7501], ["Sb", "8f", 0.1638, 0.1131, 0.4503], ["Sb", "8f", 0.2261, 0.4095, 0.1324], ["O", "8f", 0.0242, 0.1698, 0.4815], ["O", "8f", 0.0298, 0.3844, 0.1796], ["O", "8f", 0.0438, 0.1439, 0.6637], ["O", "8f", 0.0615, 0.2808, 0.8251], ["O", "8f", 0.0824, 0.2451, 0.3717], ["S", "8f", 0.1723, 0.0722, 0.3119], ["S", "8f", 0.1751, 0.2533, 0.6417], ["S", "8f", 0.2043, 0.4836, 0.9742]], "relaxed_in": "r²SCAN", "starting_structure": "a measured one from the Crystallography Open Database"}, "ground_state": {"method": "r²SCAN", "program": "our DFT code", "energy_above_hull_meV_per_atom": 0, "magnetic_order": "none"}, "notes_on_the_results": {"notes": ["The perfect crystal gains by a distortion that a defect or a carrier set off in another calculation, so it is probably unstable at 0 K, and these numbers are for the undistorted form.", "Charges from +1 to −1 were calculated, in a supercell of 108 atoms whose images lie 11.4 Å apart. There, at one mean-value k-point, away from Γ, VASP relaxed eleven defect structures with PBEsol, and then, with r²SCAN, the best at each charge that the defect held. A relaxation stops, often at its first step in the second functional, once it is predicted to gain under 4 meV more in the first or 8 meV in the second, and that gain is counted. One that runs out of steps may have up to 50 meV left. The size correction (after Kumagai and Oba) uses a static permittivity taken as 15 to 26 by axis. In our DFT code's perturbation theory with r²SCAN a polar vibration is too near zero in frequency to fix the permittivity, and that vibration is taken as real and very soft. Of three sites it is on the one that is lowest at a charge of −1, by 0.04 and 0.23 eV in PBEsol. Its other charges were started only there, and on another site its levels may differ. Of the five sites that Sb has, only three were calculated.", "Aligned by the mean electrostatic potential, HSE06's valence-band top lies 0.31 eV below r²SCAN's, and its conduction-band bottom 0.18 eV above r²SCAN's, whose gap is 2.02 eV with the supercell's settings. These values leave out spin–orbit coupling, which narrows the ground state's gap by 0.04 eV. Unless it is said below, a deep level stays put while those edges move, so its depth changes by that edge's shift.", "The formation energies and levels are from single points in our DFT code with r²SCAN, at the same k-point, on the structures that VASP relaxed: the perfect cell's and the defect's at charges of +1, 0 and −1, and also as the trapped hole distorts it. The elements' energies are our DFT code's too, as the chemical potentials are. The structures, the spins, the orbitals that decide which states count and the relaxation that follows a capture are VASP's. So are r²SCAN's own gap and band edges above.", "The level (+1/−1) takes more than one electron at once, but there the charge 0 lies 0.07 eV higher with its hole self-trapped (and its self-interaction taken out), so near that a negative U isn't shown.", "At a charge of −1, it has 3 S at 2.55 to 2.64 Å, where Sb had 3 S at 2.38 to 2.54 Å. At a charge of +1, it has 4 S at 2.33 to 2.49 Å, where Sb had 3 S at 2.38 to 2.54 Å, and lies 0.6 Å off the site, and one S atom has moved 1.1 Å towards the defect's site.", "The following capture's numbers are only for information, and aren't settled, since one of its two states is never stable. At a charge of 0 the defect can capture an electron from the conduction-band bottom, which frees 1.73 eV. The atoms then move, by 4.5 amu^½ Å in mass-weighted distance, and give 0.53 eV to phonons, so the emission peaks at 1.20 eV. Of that relaxation, 0.16 eV is the correction for the cell's size, mostly for the ions' polarisation beyond it. The motion and its forces are only those within the cell. By the forces that set off that motion, the phonons' mean energy is 33 meV, and so the Huang–Rhys factor is 16. That makes the band 0.31 eV wide at half its height in the cold, and 0.42 eV at 300 K. The two states' parabolas cross 0.67 eV up, which is the classical barrier to capture without light. Any error in HSE06's gap passes into these energies. This capture is at the level (0/−1), 0.77 eV above the valence-band top and 1.73 eV below the conduction-band bottom. That isn't among the levels above, since the state at a charge of 0 misses being stable by 0.07 eV where it comes nearest. In that state the hole traps itself. 36% of its orbital is on one Sn, with 41% in all on three S nearby. The Sn's 3 bonds to S, of 2.55 to 2.64 Å, shorten by between 0.09 and 0.14 Å. The Sn moves 0.21 Å relative to those neighbours.", "With the Fermi level at the valence-band top, the formation energy is 1.09 eV at a charge of 0. By these runs that charge is never stable.", "O₂ is taken as no richer than at 1000 K and 1 bar, and all else is at 0 K. With the Fermi level less than 0.64 eV below the conduction-band bottom its energy is below zero, so it would form until it had pushed the Fermi level back.", "Only the nearest neighbours are listed, so longer bonds may be left out. HSE06 often makes so wide a gap too narrow, by a few tenths of an eV or, in the widest, by over 2 eV, so levels may lie further from one edge or both than is given, and one just inside the true gap may be missed. The edges' error also passes into the formation energies of charged states, and of those with a shallow or localised carrier."]}, "run_times": {"this_property": ["Our DFT code, HSE06 single point with band energies (54 atoms, 5 k-points, bands at 4 k-points): 12 min on 32 vCPUs (AMD EPYC).", "Our DFT code, r²SCAN single point with band energies (54 atoms, 24 k-points, bands at 4 k-points): 27 s on 16 vCPUs (AMD EPYC).", "Our DFT code, r²SCAN DFPT Γ-point phonons, permittivity and Born charges with their ground state (54 atoms, 24 k-points, further k-points of its own for the field's response): 15 min on 16 vCPUs (AMD EPYC).", "Our DFT code, r²SCAN DFPT Γ-point phonons with their ground state (54 atoms, 60 k-points): 40 min on 16 vCPUs (AMD EPYC).", "pydefect, finite-size charge corrections, 18 runs: 2 to 8 s each on 4 vCPUs, summing to 64 s.", "Our DFT code, r²SCAN single point, 5 runs (108 atoms, 1 k-point): from 96 s (charged cell) to 3.2 min (spin-polarised) on 4 vCPUs (Intel Xeon), summing to 14 min.", "Our DFT code, r²SCAN single point with band energies (54 atoms, 24 k-points, bands at 12 k-points): 3.8 min on 4 vCPUs (Intel Xeon).", "Its runs, timed or not, include those on the perfect crystal, and any on an element, but not those behind its hull of competing phases."]}}